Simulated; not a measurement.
{"material": "amorphous Ta₁O₁.₅₂N₀.₆₅ on Si₃Ge", "family": "amorphous insulators on silicon, germanium and other cubic channels", "design": {"channel": "Si3Ge", "host": "Ta", "guest": null, "share": 0.4, "nitrogen": 0.3}, "what": "one periodic stack of amorphous Ta₁O₁.₅₂N₀.₆₅ and Si₃Ge(001), with two interfaces", "formula": "Ta36Ge24N28O64Si64", "method": "A stack is periodic, with two abrupt interfaces on Si₃Ge(001), and has no native oxide, interlayer, hydrogen or fixed charge. The insulator has just enough extra anions to take the electrons of the faces' cut bonds. The channel is an unstrained, ordered cell of eight atoms, and not a random alloy. The insulator was melted and quenched between the faces by the learned potential PET-MAD, with every mass set to 25 u, under restraints that keep the channel whole, its back bonds free of anions, the anions apart and the film unpolarised. Then r²SCAN relaxed it for up to about eight steps at one k-point, with the channel's inner planes held, and lined up the two sides by the potentials at their atoms. The insulator's edges are medians over 6 cells of the glass alone, which PET-MAD quenched and r²SCAN relaxed. They are from PBE0 with 1/ε∞ of exact exchange, in one snapshot of PET-MAD's zero-point and 300 K vibrations. The channel's edges are HSE06's at r²SCAN's lattice, with the valence edge raised as spin–orbit coupling raises r²SCAN's. The code is our DFT code, but for the channel's lattice and spin–orbit shift and the glass's ε∞, which are VASP's.", "check_against_measurements": {"summary": "This method failed its check, against internal photoemission from one group on 12 channels and photoemission from seven groups on silicon. Between channels, a change in the insulator's conduction edge over the channel's valence edge was 0.68 eV off (root mean square), where 0.5 was allowed and predicting no change gives 0.70. A change of insulator was 0.69 eV off for electrons, against 0.64, and 0.87 for holes, against 0.92. Without silica, both were about twice as far off as predicting no change. Against internal photoemission, the conduction edges of insulators other than silica lay 0.5 eV too low on silicon, on average, and 0.5 eV too high on germanium. Barriers for holes were 0.7 eV too high on average, and Al₂O₃'s and HfO₂'s on silicon 0.9 to 2.3 eV too high. Nine of the alloy channels weren't compared, SiGe among them. The channel's gap, which the barrier for electrons subtracts, is unchecked, as are the density, the permittivity and the bonds.", "properties": {}}, "caveats": ["The potential feels no long-range field, and it sets where the ions near the interface end up, and so the interface's dipole. Melting eight pairs again in r²SCAN moved their mean barriers by up to 0.7 eV, and the standard errors leave that out.", "A stack has a gap if r²SCAN gives it over 0.3 eV at its one k-point. The others are averaged in, and the mean is unsound if they are the majority.", "By our own rule, a cell is partly crystallised if its cations' strongest Bragg peak is over half a perfect crystal's. Glassy ones have 0.15 to 0.4 of it, and some lie between.", "The hybrid's gaps of these glasses can miss those of real films by about 2 eV either way. Silica's is 9.9 eV against a measured 8.9 (Afanas'ev and Stesmans, 2000)."], "against_photoemission": "This very pair wasn't compared. In the check's Ta₂O₅ on Si, the barrier for holes is 0.53 eV above one group's measured value. Nitrogen moves the valence edge, and this design may miss by another amount.", "this_stack": {"electron_barrier_ev": 0.797, "hole_barrier_ev": 2.099, "r2scan_gap_at_one_k_point_ev": 0.727}, "mean_of_all_stacks": {"electron_barrier_ev": 0.237, "hole_barrier_ev": 2.66, "percent_with_a_gap": 80.0}, "partly_crystallised": false, "strongest_bragg_peak_of_the_cations": 0.329, "mean_atom_of_the_channel_faces": {"bonds_to_insulator_anions": 1.938, "bonds_to_insulator_cations": 0.062, "bonds_along_the_face": 0.0, "share_with_under_four_bonds": 0.062}, "largest_force_left_ev_angstrom": 0.03, "quench_ps": 14.1, "structure_from_learned_potential": {"lattice_angstrom": [[10.99, 0.0, 0.0], [0.0, 10.99, 0.0], [0.0, 0.0, 31.001]], "sites_fractional": [["Si", 0.0434, 0.0506, 0.4358], ["Si", 0.2524, 0.247, 0.4341], ["Si", 0.0233, 0.5296, 0.4471], ["Si", 0.2422, 0.7391, 0.4347], ["Si", 0.4515, 0.9331, 0.4491], ["Si", 0.7576, 0.2496, 0.4543], ["Si", 0.4527, 0.4548, 0.4463], ["Si", 0.7391, 0.7667, 0.4532], ["Ge", 0.1146, 0.3786, 0.3991], ["Si", 0.3831, 0.1079, 0.4019], ["Ge", 0.1166, 0.8764, 0.3973], ["Si", 0.3704, 0.6065, 0.3976], ["Ge", 0.6191, 0.3634, 0.4064], ["Si", 0.871, 0.1313, 0.4024], ["Ge", 0.6031, 0.8511, 0.4006], ["Si", 0.8694, 0.6347, 0.4072], ["Si", 0.9934, 0.2491, 0.355], ["Ge", 0.2525, 0.0013, 0.3536], ["Si", 0.9882, 0.7467, 0.3558], ["Ge", 0.2432, 0.4946, 0.352], ["Si", 0.5012, 0.2418, 0.3568], ["Ge", 0.7422, 0.9928, 0.3586], ["Si", 0.489, 0.7352, 0.3527], ["Ge", 0.7474, 0.5002, 0.3601], ["Si", 0.1236, 0.1264, 0.3102], ["Si", 0.3764, 0.3736, 0.3102], ["Si", 0.1236, 0.6264, 0.3102], ["Si", 0.3764, 0.8736, 0.3102], ["Si", 0.6236, 0.1264, 0.3102], ["Si", 0.8764, 0.3736, 0.3102], ["Si", 0.6236, 0.6264, 0.3102], ["Si", 0.8764, 0.8736, 0.3102], ["Si", 0.9986, 0.0014, 0.2669], ["Si", 0.2514, 0.2486, 0.2669], ["Si", 0.9986, 0.5014, 0.2669], ["Si", 0.2514, 0.7486, 0.2669], ["Si", 0.4986, 0.0014, 0.2669], ["Si", 0.7514, 0.2486, 0.2669], ["Si", 0.4986, 0.5014, 0.2669], ["Si", 0.7514, 0.7486, 0.2669], ["Ge", 0.1236, 0.3736, 0.2225], ["Si", 0.3764, 0.1264, 0.2225], ["Ge", 0.1236, 0.8736, 0.2225], ["Si", 0.3764, 0.6264, 0.2225], ["Ge", 0.6236, 0.3736, 0.2225], ["Si", 0.8764, 0.1264, 0.2225], ["Ge", 0.6236, 0.8736, 0.2225], ["Si", 0.8764, 0.6264, 0.2225], ["Si", 0.9986, 0.2486, 0.1773], ["Ge", 0.2514, 0.0014, 0.1773], ["Si", 0.9986, 0.7486, 0.1773], ["Ge", 0.2514, 0.5014, 0.1773], ["Si", 0.4986, 0.2486, 0.1773], ["Ge", 0.7514, 0.0014, 0.1773], ["Si", 0.4986, 0.7486, 0.1773], ["Ge", 0.7514, 0.5014, 0.1773], ["Si", 0.1236, 0.1264, 0.1329], ["Si", 0.3764, 0.3736, 0.1329], ["Si", 0.1236, 0.6264, 0.1329], ["Si", 0.3764, 0.8736, 0.1329], ["Si", 0.6236, 0.1264, 0.1329], ["Si", 0.8764, 0.3736, 0.1329], ["Si", 0.6236, 0.6264, 0.1329], ["Si", 0.8764, 0.8736, 0.1329], ["Si", 0.9957, 0.0019, 0.0911], ["Si", 0.2548, 0.2485, 0.0917], ["Si", 0.0051, 0.4978, 0.0903], ["Si", 0.2563, 0.7436, 0.0869], ["Si", 0.5023, 0.9995, 0.0878], ["Si", 0.7528, 0.2466, 0.0873], ["Si", 0.5021, 0.4983, 0.0882], ["Si", 0.7493, 0.7534, 0.0878], ["Ge", 0.1323, 0.37, 0.0475], ["Si", 0.3863, 0.1388, 0.0469], ["Ge", 0.1191, 0.874, 0.0481], ["Si", 0.3864, 0.6205, 0.0404], ["Ge", 0.6321, 0.3754, 0.0413], ["Si", 0.8779, 0.1208, 0.0435], ["Ge", 0.6149, 0.8712, 0.039], ["Si", 0.8931, 0.6335, 0.0486], ["Si", 0.0233, 0.2309, 0.0041], ["Ge", 0.227, 0.032, 0.0118], ["Si", 0.9868, 0.774, 0.9986], ["Ge", 0.2717, 0.4709, 0.9964], ["Si", 0.4847, 0.2749, 0.9971], ["Ge", 0.7713, 0.9812, 0.994], ["Si", 0.5263, 0.7126, 0.9907], ["Ge", 0.7604, 0.5284, 0.0001], ["Ta", 0.4719, 0.5303, 0.7012], ["O", 0.3128, 0.2502, 0.5648], ["Ta", 0.8455, 0.9846, 0.8833], ["N", 0.0177, 0.3989, 0.8732], ["O", 0.4417, 0.7234, 0.5478], ["N", 0.4875, 0.4691, 0.5778], ["Ta", 0.2268, 0.7534, 0.6853], ["Ta", 0.5534, 0.2135, 0.7505], ["N", 0.2118, 0.4247, 0.6242], ["O", 0.1246, 0.7261, 0.7403], ["O", 0.5474, 0.22, 0.9524], ["N", 0.0305, 0.0857, 0.7556], ["O", 0.036, 0.5752, 0.7828], ["O", 0.2377, 0.1915, 0.7272], ["O", 0.4327, 0.0088, 0.8818], ["Ta", 0.9654, 0.4315, 0.8168], ["N", 0.6674, 0.8676, 0.6731], ["O", 0.147, 0.1454, 0.4552], ["Ta", 0.0778, 0.6289, 0.5275], ["O", 0.0317, 0.9882, 0.8863], ["O", 0.6767, 0.9947, 0.864], ["Ta", 0.3749, 0.1354, 0.8429], ["N", 0.7499, 0.1113, 0.6328], ["N", 0.0786, 0.8573, 0.8142], ["O", 0.2776, 0.962, 0.9647], ["N", 0.0387, 0.7356, 0.9482], ["N", 0.8631, 0.5414, 0.9474], ["Ta", 0.8505, 0.4022, 0.5456], ["O", 0.6863, 0.7151, 0.501], ["Ta", 0.2678, 0.3319, 0.7665], ["O", 0.7036, 0.327, 0.5633], ["Ta", 0.4471, 0.5653, 0.8215], ["O", 0.7707, 0.77, 0.793], ["N", 0.6643, 0.6518, 0.9776], ["O", 0.1927, 0.7719, 0.5339], ["Ta", 0.7498, 0.8443, 0.7377], ["O", 0.3176, 0.4604, 0.8066], ["N", 0.8882, 0.069, 0.8262], ["Ta", 0.3167, 0.8242, 0.5676], ["O", 0.1542, 0.9197, 0.6878], ["N", 0.4166, 0.2304, 0.7881], ["O", 0.1042, 0.3546, 0.7824], ["N", 0.9362, 0.3542, 0.5994], ["Ta", 0.5658, 0.6011, 0.5386], ["O", 0.4759, 0.977, 0.6165], ["O", 0.4902, 0.3946, 0.6608], ["N", 0.101, 0.6282, 0.6705], ["O", 0.1376, 0.6452, 0.4602], ["O", 0.3004, 0.9944, 0.5594], ["O", 0.6862, 0.1539, 0.4848], ["O", 0.6157, 0.5176, 0.8181], ["N", 0.7677, 0.0529, 0.9373], ["O", 0.5132, 0.1971, 0.6097], ["O", 0.4688, 0.596, 0.7582], ["Ta", 0.311, 0.4214, 0.5753], ["O", 0.8405, 0.321, 0.4893], ["O", 0.6805, 0.6804, 0.8925], ["N", 0.3874, 0.3718, 0.9701], ["O", 0.3688, 0.6408, 0.6753], ["Ta", 0.5842, 0.3521, 0.6111], ["N", 0.86, 0.733, 0.7065], ["O", 0.5407, 0.2147, 0.8732], ["Ta", 0.1438, 0.7046, 0.8046], ["O", 0.8079, 0.9989, 0.7369], ["Ta", 0.0649, 0.8024, 0.8933], ["Ta", 0.5995, 0.0738, 0.912], ["O", 0.3161, 0.7057, 0.8122], ["O", 0.2648, 0.793, 0.6229], ["O", 0.0329, 0.5875, 0.5839], ["Ta", 0.0607, 0.0267, 0.8173], ["O", 0.2322, 0.5233, 0.5376], ["O", 0.7301, 0.3742, 0.6465], ["O", 0.5295, 0.9672, 0.9504], ["O", 0.9428, 0.7392, 0.5271], ["N", 0.8241, 0.2582, 0.7116], ["N", 0.8714, 0.8126, 0.8859], ["O", 0.5809, 0.8604, 0.7515], ["N", 0.6455, 0.6992, 0.5949], ["N", 0.7862, 0.9118, 0.4634], ["O", 0.8493, 0.5545, 0.8377], ["N", 0.524, 0.9538, 0.4957], ["O", 0.2383, 0.8374, 0.8907], ["Ta", 0.012, 0.4499, 0.9304], ["O", 0.3339, 0.8387, 0.4583], ["Ta", 0.7126, 0.6533, 0.8345], ["O", 0.9289, 0.4761, 0.6802], ["O", 0.6016, 0.3754, 0.7369], ["Ta", 0.7174, 0.7104, 0.651], ["Ta", 0.4384, 0.3341, 0.907], ["O", 0.8663, 0.3033, 0.7993], ["Ta", 0.3568, 0.1109, 0.6001], ["N", 0.3097, 0.2583, 0.8819], ["Ta", 0.1294, 0.0855, 0.7], ["Ta", 0.6875, 0.9895, 0.5043], ["Ta", 0.8586, 0.2339, 0.6487], ["Ta", 0.7581, 0.428, 0.7099], ["O", 0.0125, 0.1545, 0.6633], ["O", 0.7661, 0.5516, 0.5484], ["N", 0.6479, 0.5764, 0.6867], ["N", 0.4337, 0.7388, 0.9491], ["Ta", 0.6108, 0.0226, 0.6526], ["O", 0.1667, 0.4934, 0.952], ["O", 0.2096, 0.1096, 0.8264], ["O", 0.4012, 0.9778, 0.8009], ["N", 0.9915, 0.4976, 0.4996], ["O", 0.7508, 0.9165, 0.5573], ["O", 0.4494, 0.4851, 0.8783], ["O", 0.3456, 0.3479, 0.4579], ["Ta", 0.9813, 0.6183, 0.7201], ["Ta", 0.8614, 0.1488, 0.7686], ["O", 0.1201, 0.1316, 0.9864], ["O", 0.3315, 0.4225, 0.7226], ["Ta", 0.0536, 0.4861, 0.6311], ["O", 0.337, 0.814, 0.7311], ["N", 0.8516, 0.8381, 0.9811], ["Ta", 0.7944, 0.7501, 0.5619], ["N", 0.5093, 0.5249, 0.4896], ["O", 0.867, 0.7388, 0.6168], ["O", 0.675, 0.1508, 0.7818], ["O", 0.5433, 0.1101, 0.7008], ["O", 0.5318, 0.7312, 0.8257], ["Ta", 0.8059, 0.7088, 0.9362], ["O", 0.9757, 0.3082, 0.9622], ["Ta", 0.4364, 0.8286, 0.7805], ["O", 0.0901, 0.6524, 0.861], ["O", 0.2555, 0.1113, 0.6453], ["O", 0.8443, 0.5135, 0.7514], ["Ta", 0.3745, 0.8824, 0.9261]]}, "structure_after_r2scan": {"lattice_angstrom": [[10.99, 0.0, 0.0], [0.0, 10.99, 0.0], [0.0, 0.0, 31.001]], "sites_fractional": [["Si", 0.0492, 0.0544, 0.4334], ["Si", 0.2545, 0.2504, 0.4341], ["Si", 0.0267, 0.536, 0.4478], ["Si", 0.2464, 0.7434, 0.4341], ["Si", 0.4545, 0.938, 0.4484], ["Si", 0.7599, 0.2536, 0.4525], ["Si", 0.4533, 0.4561, 0.4455], ["Si", 0.7418, 0.7727, 0.4523], ["Ge", 0.115, 0.3818, 0.4], ["Si", 0.3838, 0.1105, 0.4021], ["Ge", 0.1184, 0.877, 0.3969], ["Si", 0.3714, 0.6079, 0.3977], ["Ge", 0.6197, 0.3656, 0.4059], ["Si", 0.8723, 0.133, 0.402], ["Ge", 0.6036, 0.8535, 0.4004], ["Si", 0.8716, 0.6385, 0.4079], ["Si", 0.9958, 0.2509, 0.3547], ["Ge", 0.2542, 0.0042, 0.3534], ["Si", 0.9895, 0.7474, 0.3554], ["Ge", 0.2442, 0.4961, 0.3519], ["Si", 0.502, 0.2424, 0.3564], ["Ge", 0.7437, 0.9937, 0.358], ["Si", 0.4903, 0.7362, 0.3526], ["Ge", 0.7495, 0.5023, 0.3597], ["Si", 0.1236, 0.1264, 0.3102], ["Si", 0.3764, 0.3736, 0.3102], ["Si", 0.1236, 0.6264, 0.3102], ["Si", 0.3764, 0.8736, 0.3102], ["Si", 0.6236, 0.1264, 0.3102], ["Si", 0.8764, 0.3736, 0.3102], ["Si", 0.6236, 0.6264, 0.3102], ["Si", 0.8764, 0.8736, 0.3102], ["Si", 0.9986, 0.0014, 0.2669], ["Si", 0.2514, 0.2486, 0.2669], ["Si", 0.9986, 0.5014, 0.2669], ["Si", 0.2514, 0.7486, 0.2669], ["Si", 0.4986, 0.0014, 0.2669], ["Si", 0.7514, 0.2486, 0.2669], ["Si", 0.4986, 0.5014, 0.2669], ["Si", 0.7514, 0.7486, 0.2669], ["Ge", 0.1236, 0.3736, 0.2225], ["Si", 0.3764, 0.1264, 0.2225], ["Ge", 0.1236, 0.8736, 0.2225], ["Si", 0.3764, 0.6264, 0.2225], ["Ge", 0.6236, 0.3736, 0.2225], ["Si", 0.8764, 0.1264, 0.2225], ["Ge", 0.6236, 0.8736, 0.2225], ["Si", 0.8764, 0.6264, 0.2225], ["Si", 0.9986, 0.2486, 0.1773], ["Ge", 0.2514, 0.0014, 0.1773], ["Si", 0.9986, 0.7486, 0.1773], ["Ge", 0.2514, 0.5014, 0.1773], ["Si", 0.4986, 0.2486, 0.1773], ["Ge", 0.7514, 0.0014, 0.1773], ["Si", 0.4986, 0.7486, 0.1773], ["Ge", 0.7514, 0.5014, 0.1773], ["Si", 0.1236, 0.1264, 0.1329], ["Si", 0.3764, 0.3736, 0.1329], ["Si", 0.1236, 0.6264, 0.1329], ["Si", 0.3764, 0.8736, 0.1329], ["Si", 0.6236, 0.1264, 0.1329], ["Si", 0.8764, 0.3736, 0.1329], ["Si", 0.6236, 0.6264, 0.1329], ["Si", 0.8764, 0.8736, 0.1329], ["Si", 0.9978, 0.0013, 0.0907], ["Si", 0.2526, 0.2513, 0.0919], ["Si", 0.0032, 0.5002, 0.0901], ["Si", 0.2565, 0.7438, 0.0871], ["Si", 0.5023, 0.0002, 0.088], ["Si", 0.7519, 0.2482, 0.0873], ["Si", 0.5016, 0.4977, 0.0878], ["Si", 0.7497, 0.7554, 0.0872], ["Ge", 0.1302, 0.3733, 0.0468], ["Si", 0.3862, 0.1414, 0.0479], ["Ge", 0.1234, 0.8754, 0.0469], ["Si", 0.3867, 0.6219, 0.0403], ["Ge", 0.6313, 0.3757, 0.0397], ["Si", 0.8802, 0.1243, 0.044], ["Ge", 0.6173, 0.8773, 0.0379], ["Si", 0.8957, 0.6383, 0.0474], ["Si", 0.0243, 0.2316, 0.0039], ["Ge", 0.2315, 0.0355, 0.0115], ["Si", 0.99, 0.7794, 0.9974], ["Ge", 0.2709, 0.4731, 0.9966], ["Si", 0.4814, 0.2743, 0.9973], ["Ge", 0.777, 0.9885, 0.9939], ["Si", 0.527, 0.7186, 0.9921], ["Ge", 0.761, 0.5354, 0.9995], ["Ta", 0.4719, 0.5248, 0.7005], ["O", 0.3133, 0.2564, 0.5595], ["Ta", 0.856, 0.0007, 0.882], ["N", 0.017, 0.4057, 0.8714], ["O", 0.4481, 0.7265, 0.5462], ["N", 0.4939, 0.4714, 0.5771], ["Ta", 0.2292, 0.7543, 0.6832], ["Ta", 0.5613, 0.2151, 0.7454], ["N", 0.22, 0.4276, 0.6218], ["O", 0.1189, 0.7324, 0.7373], ["O", 0.5394, 0.2156, 0.952], ["N", 0.0332, 0.0963, 0.7517], ["O", 0.0326, 0.5844, 0.7813], ["O", 0.2453, 0.1849, 0.7233], ["O", 0.4414, 0.0167, 0.8809], ["Ta", 0.9684, 0.4367, 0.8143], ["N", 0.6653, 0.8731, 0.6707], ["O", 0.1487, 0.1467, 0.4553], ["Ta", 0.087, 0.641, 0.5284], ["O", 0.0441, 0.0035, 0.8817], ["O", 0.6883, 0.0104, 0.8621], ["Ta", 0.3823, 0.1385, 0.8406], ["N", 0.7482, 0.1174, 0.6293], ["N", 0.0982, 0.8747, 0.8096], ["O", 0.2975, 0.9818, 0.9635], ["N", 0.051, 0.7491, 0.9479], ["N", 0.869, 0.5496, 0.946], ["Ta", 0.8598, 0.4122, 0.5422], ["O", 0.6894, 0.7182, 0.4999], ["Ta", 0.2699, 0.3185, 0.7654], ["O", 0.7107, 0.3353, 0.5609], ["Ta", 0.4437, 0.5612, 0.821], ["O", 0.7664, 0.769, 0.7895], ["N", 0.6645, 0.6571, 0.9756], ["O", 0.2041, 0.7774, 0.5358], ["Ta", 0.7456, 0.8488, 0.7345], ["O", 0.3297, 0.4434, 0.8053], ["N", 0.8968, 0.0774, 0.8226], ["Ta", 0.3319, 0.8354, 0.568], ["O", 0.1565, 0.9221, 0.6853], ["N", 0.4294, 0.2228, 0.785], ["O", 0.1093, 0.3642, 0.7795], ["N", 0.943, 0.3625, 0.5964], ["Ta", 0.5702, 0.6039, 0.5367], ["O", 0.4716, 0.974, 0.6088], ["O", 0.501, 0.3903, 0.6592], ["N", 0.1063, 0.628, 0.6693], ["O", 0.1406, 0.6515, 0.4601], ["O", 0.2951, 0.0012, 0.5545], ["O", 0.6883, 0.1607, 0.4841], ["O", 0.612, 0.5158, 0.8196], ["N", 0.7764, 0.064, 0.9367], ["O", 0.5142, 0.1944, 0.6063], ["O", 0.4683, 0.5926, 0.7572], ["Ta", 0.3165, 0.4262, 0.5721], ["O", 0.8448, 0.3293, 0.486], ["O", 0.6873, 0.6953, 0.8893], ["N", 0.3844, 0.3711, 0.9705], ["O", 0.3674, 0.6353, 0.6755], ["Ta", 0.5901, 0.3504, 0.608], ["N", 0.8575, 0.7358, 0.7039], ["O", 0.5402, 0.2235, 0.8718], ["Ta", 0.1434, 0.7144, 0.8013], ["O", 0.815, 0.997, 0.7361], ["Ta", 0.0716, 0.8149, 0.8927], ["Ta", 0.6076, 0.0794, 0.9106], ["O", 0.3141, 0.6984, 0.8111], ["O", 0.2769, 0.7992, 0.6229], ["O", 0.0422, 0.5977, 0.5841], ["Ta", 0.0717, 0.0422, 0.8147], ["O", 0.238, 0.5293, 0.5349], ["O", 0.7367, 0.3817, 0.6431], ["O", 0.5509, 0.9554, 0.9447], ["O", 0.9495, 0.7487, 0.527], ["N", 0.8199, 0.2601, 0.7078], ["N", 0.8798, 0.8311, 0.8883], ["O", 0.5769, 0.8687, 0.7508], ["N", 0.6476, 0.703, 0.5933], ["N", 0.7893, 0.9159, 0.4652], ["O", 0.8475, 0.5573, 0.8347], ["N", 0.5272, 0.9582, 0.4953], ["O", 0.2456, 0.8475, 0.8899], ["Ta", 0.0118, 0.4479, 0.93], ["O", 0.3385, 0.8413, 0.458], ["Ta", 0.7103, 0.6545, 0.8316], ["O", 0.9347, 0.4788, 0.6781], ["O", 0.6055, 0.3816, 0.7359], ["Ta", 0.7173, 0.7135, 0.6489], ["Ta", 0.4342, 0.3343, 0.9069], ["O", 0.8714, 0.3084, 0.7963], ["Ta", 0.3537, 0.1169, 0.5945], ["N", 0.3094, 0.2525, 0.8814], ["Ta", 0.1316, 0.0876, 0.6954], ["Ta", 0.6897, 0.9971, 0.5044], ["Ta", 0.8592, 0.2384, 0.6452], ["Ta", 0.7573, 0.4329, 0.7067], ["O", 0.0124, 0.1603, 0.66], ["O", 0.7743, 0.5603, 0.5474], ["N", 0.6476, 0.5799, 0.6854], ["N", 0.429, 0.7451, 0.9519], ["Ta", 0.6071, 0.025, 0.6462], ["O", 0.1636, 0.4959, 0.9519], ["O", 0.2156, 0.142, 0.8157], ["O", 0.3909, 0.9716, 0.8033], ["N", 0.9965, 0.5064, 0.5007], ["O", 0.7497, 0.9225, 0.558], ["O", 0.4395, 0.4884, 0.8789], ["O", 0.3474, 0.3498, 0.4586], ["Ta", 0.9792, 0.6219, 0.7182], ["Ta", 0.8662, 0.1525, 0.7654], ["O", 0.1214, 0.1324, 0.9862], ["O", 0.339, 0.4108, 0.7221], ["Ta", 0.0604, 0.4877, 0.6293], ["O", 0.3342, 0.8096, 0.7311], ["N", 0.8527, 0.842, 0.9808], ["Ta", 0.7987, 0.7571, 0.5601], ["N", 0.5105, 0.5261, 0.489], ["O", 0.8678, 0.7434, 0.6153], ["O", 0.679, 0.1514, 0.7778], ["O", 0.5469, 0.1094, 0.6952], ["O", 0.5307, 0.7313, 0.8239], ["Ta", 0.8046, 0.7147, 0.9356], ["O", 0.9731, 0.3056, 0.9612], ["Ta", 0.4354, 0.8275, 0.78], ["O", 0.0871, 0.6697, 0.8581], ["O", 0.2539, 0.116, 0.6403], ["O", 0.8455, 0.5155, 0.7484], ["Ta", 0.3822, 0.8879, 0.9253]]}, "definitions": "The barrier for holes is the channel's valence edge less the insulator's, and that for electrons is the insulator's conduction edge less the channel's. By our own rule, the glass's valence edge passes over one filled level for every 20 anions, which in oxides usually puts it 0.2 to 0.7 eV under the highest, and with nitrogen can put it further. Its conduction edge passes over up to as many empty levels that are spread over fewer than ten atoms.", "run_times": ["r²SCAN and HSE06 on the channel's crystal in our DFT code (8 atoms): 120 s on 16 vCPUs (Intel Xeon).", "melt, quench and vibrations of the glass with PET-MAD, 6 runs (98 atoms): 1,614 to 2,679 s each on 4 vCPUs (AMD EPYC).", "r²SCAN relaxation of the glass in our DFT code, 6 runs (98 atoms): 198 to 735 s each on 16 vCPUs (AMD EPYC, Intel Xeon).", "levels of the glass in our DFT code, once with HSE06 and twice with dielectric-dependent PBE0, 6 runs (98 atoms): 195 to 745 s each on 16 vCPUs (AMD EPYC, Intel Xeon).", "melt and quench of the insulator on the channel with PET-MAD, 10 runs (216 atoms): 876 to 1,719 s each on 16 vCPUs (AMD EPYC).", "r²SCAN relaxation of the stack in our DFT code, 10 runs (216 atoms): 180 to 550 s each on 16 vCPUs (AMD EPYC, Intel Xeon)."]}